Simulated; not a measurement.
{"formula": "KZnPuCl6", "space_group": "P-31c", "property": "relaxed structure and formation energy", "method": {"name": "r²SCAN+rVV10", "program": "dft", "known_error": "On compounds of Pa to Cm in our tests, with or without rVV10, it missed over 50 measured formation enthalpies by 0.07 to 0.08 eV per atom and 147 volumes by 2.2% on average."}, "notes": ["A learned potential took the relaxation's first steps, and DFT finished it. No distortion of lower symmetry was looked for, except any that an order of spins or orbitals brings, so the crystal may be unstable against one.", "The values with spin–orbit coupling rest on a further run, with no atom moved and the spins started along c. All the others leave it out. With Pa to Cm we haven't tested the coupling's effect on the formation energy against measurement, and it can differ much between functionals and between programs.", "The hull is built from a list of measured and predicted phases of these elements, in the same method. Most of those were relaxed by a learned potential and then loosely by DFT, which in a few left the potential's cell as it was.", "In our tests the cohesive energies of Th to Cm missed by up to 1 eV per atom.", "The density takes Pu's mass number as 244.", "The formation energy is relative to bcc K, hcp Zn, distorted δ-Pu (not its usual form, antiferromagnetic in r²SCAN+rVV10, unlike the real metal) and Cl₂ molecules.", "Our list of phases has no other structure of this formula, so none was compared.", "A partly filled 5f shell has several states in r²SCAN, and a calculation can end in one that is up to 0.1 eV per atom above the lowest, with another gap and another ranking of the magnetic orders.", "The moments on plutonium are the spins alone, without the orbital moment, which opposes the spin and is usually as large or larger. The real moments on plutonium, and their order, may be quite different, or they may vanish. With five 5f electrons plutonium's real moment is about 1 μB at most, and with six it is zero, so a larger spin here doesn't mean a larger real moment.", "Plutonium has no stable isotope, so this crystal is radioactive.", "With spin–orbit coupling a gap in r²SCAN+rVV10 is usually too narrow, so it needn't be nearer the real one than the gap without.", "r²SCAN+rVV10 can choose the wrong magnetic order, or give one to a crystal that really has none."], "caution": "Some of these results are doubtful; see the notes after them.", "structure": {"cell": {"a": 6.783, "c": 12.966}, "sites": [["K", "2b", 0, 0, 0], ["Zn", "2c", "1/3", "2/3", 0.25], ["Pu", "2d", "2/3", "1/3", 0.25], ["Cl", "12i", 0.0289, 0.3818, 0.1385]], "relaxed_in": "r²SCAN+rVV10", "before_relaxation": {"source": "a calculated one from the Alexandria database", "space_group": "P-31c", "cell": {"a": 6.873, "c": 13.631}, "sites": [["K", "2b", 0, 0, 0], ["Zn", "2c", "1/3", "2/3", 0.25], ["Pu", "2d", "2/3", "1/3", 0.25], ["Cl", "12i", 0.0251, 0.3819, 0.1436]]}}, "values": {"formation_energy_eV_per_atom": -2.059, "energy_above_hull_meV_per_atom": 67, "cohesive_energy_eV_per_atom": 3.63, "band_gap_eV": 1.09, "gap_is_direct": true, "least_direct_gap_eV": 1.09, "density_g_per_cm3": 3.61, "volume_Å3_per_atom": 28.7, "magnetic_order": "ferromagnetic", "kind_of_order_is_decided_in_this_method": false, "net_moment_μB_per_formula_unit": 5.0, "formation_energy_with_spin_orbit_eV_per_atom": -2.047, "band_gap_with_spin_orbit_eV": 0.95, "dimensions_of_bonding": 3, "is_polar": false, "nearest_neighbours_Å": {"Zn–Cl": 2.47, "Pu–Cl": 2.73, "K–Cl": 3.08}, "neighbours": {"K": "6 Cl at 3.08 Å [KCl₆ octahedron]", "Zn": "6 Cl at 2.47 Å [ZnCl₆ octahedron, angles 87 to 95°]", "Pu": "6 Cl at 2.73 Å [PuCl₆ octahedron, angles 77 to 95°]", "Cl": "1 Zn at 2.47 Å, 1 Pu at 2.73 Å and 1 K at 3.08 Å"}, "shortest_distances_of_other_pairs_Å": {"Zn–Pu": 3.92}, "lowest_mixture_of_other_formulas": [{"formula": "K2PuCl5", "space_group": "Pnma", "share_of_atoms": 0.444, "formation_energy_eV_per_atom": -2.459, "structure_is_from": "the Materials Project"}, {"formula": "ZnCl2", "space_group": "P4_2/nmc", "share_of_atoms": 0.333, "formation_energy_eV_per_atom": -1.424, "structure_is_from": "the Materials Project"}, {"formula": "PuCl3", "space_group": "P6_3/m", "share_of_atoms": 0.222, "formation_energy_eV_per_atom": -2.514, "structure_is_from": "the Materials Project"}], "energy_above_that_mixture_meV_per_atom": 67}, "notes_on_the_results": {"notes": ["Opposed spins lay about as low or lower in the rougher runs, and that order may not have been relaxed in the structure by which parallel spins then gained, so the kind of order isn't decided.", "Through its 6 Cl, Zn shares edges with 3 Pu. Through its 6 Cl, Pu shares edges with 3 Zn. That count leaves out K.", "A distortion to a lower symmetry strains the crystal by up to 0.2% and shifts atoms by up to 0.02 Å, which is averaged out in the structure that is given.", "The band gap is direct, at M. Both edges of the gap belong to the majority spin. The valence bands are as high at L, to within 0.01 eV. r²SCAN puts the filled 5f levels of plutonium too high and the empty ones too low, so the real gap may be much wider than r²SCAN's, as it was by 1.5 to 2 eV in our tests of three dioxides."]}, "run_times": {"relaxation_and_ground_state": ["The learned potential PET-OMat, first guess at the structure, which DFT may not use (18 atoms): 12 s on 4 vCPUs (Intel Xeon).", "r²SCAN+rVV10 single point, 2 runs (18 atoms, 32 k-points, spin-polarised): 63 s (light settings) and 2.5 min on 4 vCPUs (Intel Xeon).", "r²SCAN+rVV10 single point, 20 runs (spin-polarised): from 20 s (18 atoms, 32 k-points, light settings) to 3.0 min (36 atoms, 48 k-points, light settings) on 16 vCPUs (Intel Xeon), summing to 26 min.", "r²SCAN+rVV10 relaxation, 4 runs (spin-polarised): from 4.5 min (18 atoms, 16 k-points, 11 steps) to 6.9 min (36 atoms, 8 k-points, 6 steps) on 16 vCPUs (Intel Xeon), summing to 24 min.", "r²SCAN+rVV10 single point with band energies, 3 runs (18 atoms, spin-polarised): from 77 s (75 k-points, bands at 13 k-points) to 1.9 min (75 k-points, bands at 59 k-points) on 16 vCPUs (Intel Xeon), summing to 4.5 min.", "r²SCAN+rVV10+SOC single point with band energies, 2 runs (18 atoms, 18 k-points): 9.5 min (bands at 14 k-points) and 40 min (with a search for the band edges over many further k-points) on 16 vCPUs (Intel Xeon).", "Together these used 28 vCPU-hours."]}}